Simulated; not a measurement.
{"formula": "KCl", "space_group": "Fm-3m", "property": "sound speeds, the Debye temperature, and rough estimates of the thermal conductivity", "method": {"name": "Christoffel's equation for sound, starting from the crystal as relaxed in revPBE", "program": "dft", "run_in": "revPBE", "by_quantity": ["Debye temperature, longitudinal speed of sound, transverse speed of sound: revPBE, from the elastic constants"], "in_general": "The elastic constants, from strained cells in the ground state's own method, give the speeds and the Debye temperature. Cahill's model gives the conductivity of a glass, and Slack's formula a rough one for the crystal, with no scattering calculated and the anharmonicity guessed from Poisson's ratio. In our test on 51 measured crystals, with r²SCAN's elastic constants, Slack's was typically off by a factor of 2.6, either way. The ground state's own program gives the stresses. Our own scripts fit the elastic constants to them, and apply the published formulas."}, "values": {"longitudinal_sound_speed_of_a_polycrystal_in_km/s": 3.64, "shear_sound_speed_of_a_polycrystal_in_km/s": 2.12, "Debye_mean_of_the_sound_speeds_in_km/s": 2.34, "highest_sound_speed_in_any_direction_in_km/s": 3.89, "lowest_sound_speed_in_any_direction_in_km/s": 1.93, "acoustic_impedance_of_a_polycrystal_in_MRayl": 6.4, "Debye_temperature_from_the_elastic_constants_in_K": 212, "least_lattice_thermal_conductivity_at_300_K_by_Cahill's_model_in_W/(m_K)": 0.4, "lattice_thermal_conductivity_at_300_K_by_Slack's_formula_in_W/(m_K)": 3.6}, "structure": {"cell": {"a": 6.552}, "sites": [["K", "4a", 0, 0, 0], ["Cl", "4b", 0.5, 0.5, 0.5]], "relaxed_in": "revPBE", "starting_structure": "a measured one from the Crystallography Open Database"}, "notes_on_the_results": {"notes": ["Sound, from the elastic constants by the DFT code's revPBE: in a polycrystal 3.64 km/s lengthwise and 2.12 in shear, from a bulk modulus of 12.9 GPa, a shear modulus of 7.9 GPa and a density of 1.76 g/cm³. Its acoustic impedance is 6.4 MRayl.", "The three waves' speeds in km/s are 3.89, 1.93 and 1.93 along a. Over all directions they range from 1.93 to 3.89.", "Debye temperature: 212 K, from a mean speed of 2.34 km/s, which is over the single crystal's directions and weights the slowest waves most.", "Cahill's model gives 0.40 W/(m K) at 300 K for the conductivity that its lattice would have as a glass, which is roughly the least that it could have.", "Slack's formula gives 3.6 W/(m K) at 300 K, for 2 atoms in the primitive cell and a Grüneisen parameter of 1.48, which is only guessed from Poisson's ratio, 0.25. No scattering of phonons was calculated."]}, "run_times": {"this_calculation": ["revPBE relaxation in a fixed cell for the elastic constants, 2 runs (2 atoms, 7×7×7 k-mesh, 1 step): 2 to 3 s each on 4 vCPUs (Intel Xeon)."]}}